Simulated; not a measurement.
{"material": "amorphous SiO₂/largely crystalline HfO₂ with an oxide layer of 50% Ho and 50% Tl", "family": "dipole layers between amorphous silica and largely crystalline hafnia", "design": {"dopant": "Ho", "codopant": "Tl", "share": 50}, "added_cations_1e14_per_cm2": {"Ho": 3.63, "Tl": 3.63}, "method": "Learned potentials made this structure. NEP89 quenched the two films, and PET-MAD relaxed them, and then, with every mass set to 25 u, melted the middle of the stack at 5000 K, held it at 3200 K for 4.5 ps, cooled it to 1400 K in 9 ps and then to 100 K, and relaxed it. r²SCAN in our DFT code at 500 eV (PAW, Γ point, dipole correction) then relaxed it for up to 12 steps, towards 0.12 eV/Å. Atoms tagged 0 stayed where the potentials put them, and those tagged 2 moved as one body. The undoped stacks' and crystalline oxides' values were calculated beforehand in our DFT code, with the same PAW files. A threshold shift is the vacuum step of a blank, which is the same stack with a layer of HfO₂, less this stack's. The learned potential is poor for open 4f shells, so it melted Y in place of Ho, and only the DFT relaxation tells the two apart. There Ho is trivalent, with its 4f electrons held in the core, so their levels are left out of the gap.", "check_against_measurements": "This method missed its check: for six elements, differences between mean shifts were 0.32 V off, where 0.25 was allowed and predicting no change gives 0.44. That supports a large change's direction, and not its size. The other quantities are unchecked. No measured shift was compared for Ho. No measured shift was compared for Tl.", "limits": "There is no silicon channel, gate metal or fixed charge, and the layer was put at the interface by hand. The potentials have no explicit long-range electrostatics. PET-MAD's energies favour large dipoles more than r²SCAN's do, so it probably exaggerates differences between layers. The slab's free faces can set its gap. The melt's height is fixed by an assumed volume for each oxide, which the added thickness mostly repeats.", "note": "This is one small glass. Its step scatters from glass to glass by 0.6 to 1.2 V, depending on the layer, so only the mean of many is a prediction. A state's shares are as our DFT code divides it among the atoms, and another division would give other shares.", "caution": "Some of these results are doubtful; see the notes after them.", "zero_of_the_shifts": "The blank only adds HfO₂ to HfO₂, which should shift nothing, yet its vacuum step lies 0.26 ± 0.05 V from that of the stack with no layer, for an unknown cause. So the zero of these shifts is unsure by about that much, and those from the blank were mostly more negative than the measured ones.", "threshold_shift_of_all_cells_V": {"mean": -0.807, "standard_error": 0.076, "cells": 126, "mean_from_the_stack_with_no_layer": -0.536}, "r2SCAN": {"vacuum_step_hafnia_less_silica_eV": -1.399, "slab_gap_eV": 3.429, "highest_filled_state_shares": {"Si": 0.03, "O": 0.64, "Hf": 0.01, "Ho": 0.0, "Tl": 0.32}, "lowest_empty_state_shares": {"Si": 0.0, "O": 0.36, "Hf": 0.11, "Ho": 0.04, "Tl": 0.48}, "threshold_shift_V": 0.006, "largest_force_left_eV_per_angstrom": 0.088, "dopants": {"Ho": {"effective_coordination_number": 5.23, "oxygen_bond_angstrom": 2.241, "share_of_its_oxygens_on_Si": 0.44, "share_of_its_oxygens_on_Hf": 0.72}, "Tl": {"effective_coordination_number": 4.42, "oxygen_bond_angstrom": 2.764, "share_of_its_oxygens_on_Si": 0.5, "share_of_its_oxygens_on_Hf": 0.59}}, "Si_O_Si_bridges": 41, "oxygens_on_one_Si": 14, "O_O_bonds": 0}, "structure_from_the_learned_potentials": {"cell_angstrom": [10.5, 10.5, 29.0], "elements": "Si O O O O O O O O O Si Si O Si O O O O O Si O O Si Si Si O O Si O O O O O Si Si Si Si O O O Si O Si O O Si O Si O O O O O O O Si Si O O Si O Si Si O O Si O O O O O Si Hf Hf O Hf Hf O O O Hf O Hf O O O O O O O O O O O Hf Hf O O O O O O O O O O O Hf O O O Hf O Hf Hf O Hf O O Hf O Hf Hf O O Hf O O Hf O O Hf Hf O Hf O O O Hf O Hf O O Hf O Ho O Tl O O Tl Ho O O O Tl Ho Tl Ho O", "tags": "0100100000001111101000011001101000111101010101101010101100100110000111101112121222122222222111221122211212211212121112121222111221112121111212211111111111111111", "positions_angstrom": [[1.001, 0.464, 6.23], [0.559, 9.616, 10.3], [0.733, 9.462, 5.603], [10.414, 1.648, 5.888], [3.478, 3.472, 14.528], [9.079, 9.995, 8.567], [3.467, 5.588, 7.442], [7.79, 6.24, 5.242], [2.524, 7.428, 5.617], [0.857, 7.606, 7.555], [3.625, 1.691, 6.693], [9.263, 5.832, 5.824], [9.787, 2.009, 12.053], [4.097, 2.033, 15.086], [7.254, 1.104, 12.363], [7.762, 3.77, 12.164], [6.765, 6.272, 11.691], [1.061, 4.887, 7.791], [2.104, 2.268, 11.291], [0.24, 6.236, 8.184], [2.949, 3.075, 7.18], [9.174, 3.035, 7.921], [0.988, 7.881, 5.952], [7.9, 5.136, 11.319], [3.454, 3.052, 10.746], [4.939, 6.402, 5.294], [7.831, 2.153, 5.864], [0.484, 2.468, 11.002], [0.342, 6.424, 9.782], [4.55, 7.909, 7.374], [4.653, 10.115, 10.409], [6.599, 3.22, 7.921], [0.977, 0.293, 7.836], [2.572, 4.368, 8.054], [8.166, 2.236, 11.713], [0.044, 0.085, 9.152], [0.248, 5.649, 11.241], [7.439, 8.85, 10.419], [10.41, 6.859, 5.232], [5.62, 8.319, 12.284], [3.802, 6.824, 6.409], [7.931, 2.269, 10.087], [9.294, 2.764, 6.298], [7.867, 4.802, 9.713], [5.089, 1.95, 6.026], [6.358, 7.73, 10.975], [2.952, 4.117, 9.607], [7.906, 3.385, 8.898], [0.31, 4.068, 10.838], [3.947, 0.714, 7.927], [0.423, 3.592, 15.091], [9.305, 6.053, 7.449], [0.097, 1.632, 9.692], [6.349, 5.993, 7.404], [4.16, 3.822, 11.99], [9.835, 4.45, 15.94], [7.565, 9.588, 8.898], [6.233, 4.165, 5.467], [3.764, 6.006, 13.593], [6.339, 5.727, 5.797], [6.504, 0.295, 8.672], [4.944, 0.671, 9.237], [4.283, 4.479, 13.49], [2.498, 0.951, 5.782], [7.126, 8.416, 7.878], [6.422, 2.822, 6.334], [9.533, 4.225, 5.572], [9.222, 5.945, 11.716], [5.545, 7.223, 9.674], [4.62, 2.1, 10.075], [4.195, 0.951, 13.929], [5.906, 7.376, 8.109], [3.496, 0.663, 18.362], [1.872, 8.444, 19.603], [2.034, 3.97, 17.782], [8.81, 7.048, 23.339], [8.703, 4.276, 19.031], [1.806, 8.302, 21.755], [7.15, 9.568, 20.132], [1.809, 0.327, 21.95], [3.559, 9.714, 22.239], [5.308, 8.302, 21.757], [5.3, 3.287, 19.379], [0.062, 5.898, 23.763], [3.558, 3.091, 23.71], [8.809, 5.575, 21.953], [0.059, 8.338, 23.712], [5.307, 3.051, 21.754], [7.055, 3.09, 23.709], [7.058, 8.34, 23.714], [3.56, 0.651, 23.763], [0.21, 0.761, 16.051], [3.548, 9.729, 20.066], [0.083, 9.312, 20.042], [3.559, 4.463, 22.238], [0.059, 9.712, 22.241], [5.072, 8.422, 14.959], [4.855, 4.512, 17.786], [0.059, 3.089, 23.708], [7.058, 0.65, 23.768], [1.809, 3.052, 21.754], [3.523, 2.034, 19.826], [2.062, 9.471, 17.844], [3.56, 5.9, 23.766], [3.475, 4.505, 20.035], [8.808, 8.302, 21.757], [5.311, 0.326, 21.949], [1.129, 2.411, 16.602], [3.097, 1.594, 16.364], [5.308, 5.577, 21.95], [1.437, 6.684, 18.969], [7.058, 9.713, 22.243], [4.779, 9.633, 17.739], [1.81, 7.047, 23.337], [5.947, 6.91, 13.94], [0.003, 4.051, 20.078], [5.398, 8.761, 19.538], [8.808, 0.326, 21.954], [7.231, 3.402, 17.845], [5.309, 1.798, 23.337], [6.591, 7.861, 18.159], [8.809, 1.798, 23.338], [5.308, 7.048, 23.339], [7.057, 5.901, 23.763], [5.56, 2.41, 15.687], [0.579, 9.412, 16.494], [4.044, 7.32, 18.99], [0.059, 0.65, 23.764], [1.81, 1.799, 23.337], [8.243, 4.648, 15.651], [8.725, 6.102, 18.499], [3.046, 5.664, 18.25], [7.057, 4.464, 22.238], [5.803, 4.692, 14.067], [0.06, 4.463, 22.238], [5.381, 1.522, 18.445], [6.983, 4.26, 20.16], [7.756, 7.465, 14.261], [4.868, 7.768, 16.779], [1.812, 5.577, 21.947], [6.286, 4.205, 16.253], [3.555, 8.341, 23.709], [8.808, 3.052, 21.755], [1.828, 3.15, 19.659], [1.195, 6.191, 12.384], [1.73, 6.446, 14.544], [1.068, 8.435, 14.914], [6.984, 0.632, 16.861], [9.434, 8.674, 17.314], [3.208, 6.625, 16.471], [9.824, 9.28, 12.48], [8.351, 6.991, 16.251], [6.12, 6.295, 16.058], [1.378, 1.546, 18.515], [9.914, 3.575, 17.362], [9.159, 1.094, 19.504], [8.716, 8.114, 19.39], [2.579, 8.265, 10.181], [5.398, 0.04, 12.446], [10.384, 5.981, 15.892]]}, "structure_after_r2SCAN": {"cell_angstrom": [10.5, 10.5, 29.0], "elements": "Si O O O O O O O O O Si Si O Si O O O O O Si O O Si Si Si O O Si O O O O O Si Si Si Si O O O Si O Si O O Si O Si O O O O O O O Si Si O O Si O Si Si O O Si O O O O O Si Hf Hf O Hf Hf O O O Hf O Hf O O O O O O O O O O O Hf Hf O O O O O O O O O O O Hf O O O Hf O Hf Hf O Hf O O Hf O Hf Hf O O Hf O O Hf O O Hf Hf O Hf O O O Hf O Hf O O Hf O Ho O Tl O O Tl Ho O O O Tl Ho Tl Ho O", "tags": "0100100000001111101000011001101000111101010101101010101100100110000111101112121222122222222111221122211212211212121112121222111221112121111212211111111111111111", "positions_angstrom": [[1.001, 0.464, 6.23], [0.567, 9.594, 10.282], [0.733, 9.462, 5.603], [10.414, 1.648, 5.888], [3.503, 3.642, 14.358], [9.079, 9.995, 8.567], [3.467, 5.588, 7.442], [7.79, 6.24, 5.242], [2.524, 7.428, 5.617], [0.857, 7.606, 7.555], [3.625, 1.691, 6.693], [9.263, 5.832, 5.824], [9.8, 2.006, 12.042], [4.174, 2.202, 14.836], [7.282, 1.045, 12.345], [7.758, 3.729, 12.159], [6.83, 6.267, 11.638], [1.061, 4.887, 7.791], [2.124, 2.275, 11.28], [0.24, 6.236, 8.184], [2.949, 3.075, 7.18], [9.174, 3.035, 7.921], [0.988, 7.881, 5.952], [7.947, 5.091, 11.324], [3.458, 3.06, 10.695], [4.939, 6.402, 5.294], [7.831, 2.153, 5.864], [0.502, 2.462, 10.993], [0.283, 6.435, 9.773], [4.55, 7.909, 7.374], [4.683, 10.174, 10.454], [6.599, 3.22, 7.921], [0.977, 0.293, 7.836], [2.572, 4.368, 8.054], [8.175, 2.2, 11.699], [0.048, 0.071, 9.146], [0.264, 5.634, 11.206], [7.464, 8.817, 10.392], [10.41, 6.859, 5.232], [5.544, 8.26, 12.109], [3.802, 6.824, 6.409], [7.933, 2.259, 10.078], [9.294, 2.764, 6.298], [7.908, 4.798, 9.716], [5.089, 1.95, 6.026], [6.39, 7.689, 10.887], [2.914, 4.137, 9.601], [7.906, 3.385, 8.898], [0.324, 4.059, 10.808], [3.947, 0.714, 7.927], [0.519, 3.934, 14.728], [9.305, 6.053, 7.449], [0.107, 1.614, 9.694], [6.349, 5.993, 7.404], [4.198, 3.915, 11.856], [9.908, 4.739, 15.6], [7.565, 9.588, 8.898], [6.233, 4.165, 5.467], [3.821, 6.161, 13.394], [6.339, 5.727, 5.797], [6.504, 0.295, 8.672], [4.948, 0.69, 9.241], [4.301, 4.631, 13.303], [2.498, 0.951, 5.782], [7.126, 8.416, 7.878], [6.422, 2.822, 6.334], [9.533, 4.225, 5.572], [9.265, 5.875, 11.779], [5.538, 7.156, 9.648], [4.615, 2.147, 9.993], [4.203, 1.107, 13.701], [5.906, 7.376, 8.109], [3.581, 0.891, 18.004], [1.976, 8.679, 19.216], [2.141, 4.242, 17.38], [8.924, 7.292, 22.932], [8.803, 4.51, 18.673], [1.92, 8.547, 21.347], [7.286, 9.807, 19.733], [1.923, 0.572, 21.542], [3.673, 9.959, 21.831], [5.422, 8.547, 21.349], [5.411, 3.471, 19.04], [0.176, 6.143, 23.355], [3.673, 3.336, 23.302], [8.923, 5.82, 21.546], [0.173, 8.582, 23.304], [5.421, 3.296, 21.346], [7.169, 3.335, 23.302], [7.172, 8.585, 23.307], [3.674, 0.896, 23.356], [0.334, 1.027, 15.644], [3.653, 9.956, 19.671], [0.193, 9.549, 19.641], [3.673, 4.708, 21.831], [0.173, 9.957, 21.834], [5.199, 8.702, 14.591], [4.957, 4.67, 17.432], [0.174, 3.334, 23.3], [7.172, 0.895, 23.36], [1.923, 3.297, 21.346], [3.598, 2.292, 19.427], [2.134, 9.724, 17.471], [3.674, 6.145, 23.358], [3.588, 4.755, 19.657], [8.922, 8.547, 21.349], [5.425, 0.571, 21.542], [1.227, 2.691, 16.198], [3.184, 1.786, 16.102], [5.422, 5.822, 21.543], [1.587, 6.911, 18.602], [7.172, 9.958, 21.836], [4.853, 9.885, 17.336], [1.924, 7.292, 22.929], [6.037, 7.0, 13.714], [0.111, 4.325, 19.684], [5.531, 9.039, 19.127], [8.922, 0.571, 21.547], [7.357, 3.547, 17.502], [5.424, 2.043, 22.93], [6.751, 8.192, 17.719], [8.923, 2.043, 22.931], [5.422, 7.293, 22.932], [7.171, 6.146, 23.356], [5.648, 2.573, 15.399], [0.684, 9.674, 16.092], [4.245, 7.542, 18.581], [0.174, 0.895, 23.356], [1.924, 2.044, 22.929], [8.313, 4.925, 15.337], [8.781, 6.347, 18.169], [3.196, 5.899, 17.892], [7.171, 4.708, 21.831], [5.836, 4.815, 13.856], [0.174, 4.708, 21.83], [5.515, 1.671, 18.175], [7.077, 4.517, 19.765], [7.818, 7.666, 13.995], [4.952, 8.048, 16.403], [1.926, 5.822, 21.539], [6.38, 4.384, 15.954], [3.669, 8.586, 23.301], [8.922, 3.297, 21.347], [1.913, 3.419, 19.251], [1.275, 6.241, 12.256], [1.793, 6.628, 14.331], [1.22, 8.66, 14.553], [7.124, 0.874, 16.52], [9.569, 8.919, 16.96], [3.306, 6.881, 16.12], [9.811, 9.333, 12.458], [8.395, 7.242, 15.998], [6.176, 6.5, 15.792], [1.408, 1.831, 18.135], [10.008, 3.827, 16.992], [9.344, 1.284, 19.037], [8.835, 8.377, 19.018], [2.592, 8.258, 10.183], [5.458, -0.075, 12.507], [10.429, 6.277, 15.616]]}, "notes_on_the_results": {"known_limit": "Where our DFT code holds a lanthanide's 4f shell in the core, it uses pslibrary's PAW files with an added f projector. That projector was set by agreement with VASP, so a repeat in VASP isn't wholly independent. "}, "run_times": ["melt and quench of 2 cells with the learned potential PET-MAD, 64 runs (160 atoms): 2,707 to 10,926 s each on 4 vCPUs (AMD EPYC, Intel Xeon).", "r²SCAN relaxation in our DFT code, 126 runs (160 atoms): 123 to 1,698 s each on 16 vCPUs (AMD EPYC, Intel Xeon).", "HSE06 single point in our DFT code, 4 runs (160 atoms): 469 to 783 s each on 16 vCPUs (AMD EPYC, Intel Xeon)."]}